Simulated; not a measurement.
{"formula": "C4H14N2O10Te2V2", "space_group": "P-1", "property": "band gap under pressure", "method": {"name": "r²SCAN+U+rVV10 (U = 1 eV on V), from cells of slightly less and more volume with the shape and atoms relaxed, at 0 K", "program": "dft", "known_error": "In our tests of r²SCAN on nine mostly stiff crystals without moments, the gap's dE/d ln V was on average 1.0 eV from the measured one and its dE/dP 7 meV per GPa, though a soft crystal's error per GPa can be many times that."}, "notes": ["Its molecules, chains or layers are only weakly bound to one another, so the modulus, and any slope per GPa, is rough.", "The slopes leave out spin–orbit coupling, which can change them.", "The remaining notes are on the crystal's structure and ground state.", "In our tests on oxides, the gap in r²SCAN with a U missed measured ones by 0.5 eV on average, and was about as often too wide as too narrow."], "values": {"gap_slope_with_pressure_meV_per_GPa": -123, "gap_slope_with_log_volume_eV": 2.96, "least_direct_gap_slope_with_log_volume_eV": 2.79, "hydrostatic_bulk_modulus_GPa": 24.1}, "structure": {"cell": {"a": 5.602, "b": 6.364, "c": 9.428, "alpha": 84.09, "beta": 84.74, "gamma": 80.18}, "sites": [["N", "2i", 0.2008, 0.1706, 0.1644], ["H", "2i", 0.1192, 0.1401, 0.0764], ["H", "2i", 0.0819, 0.286, 0.2183], ["H", "2i", 0.2311, 0.0328, 0.2316], ["H", "2i", 0.2372, 0.4906, 0.9735], ["H", "2i", 0.3305, 0.5858, 0.1255], ["H", "2i", 0.4601, 0.7614, 0.7945], ["H", "2i", 0.4691, 0.8628, 0.9601], ["V", "2i", 0.1738, 0.2556, 0.7139], ["C", "2i", 0.3861, 0.4736, 0.0435], ["C", "2i", 0.4323, 0.2479, 0.114], ["O", "2i", 0.0319, 0.8283, 0.3905], ["O", "2i", 0.1218, 0.1526, 0.877], ["O", "2i", 0.1414, 0.5246, 0.7102], ["O", "2i", 0.3433, 0.4543, 0.4263], ["O", "2i", 0.4845, 0.1515, 0.6556], ["Te", "2i", 0.3226, 0.7194, 0.5063]], "relaxed_in": "r²SCAN+U+rVV10 (U = 1 eV on V)", "starting_structure": "a measured one from the Crystallography Open Database"}, "ground_state": {"method": "r²SCAN+U+rVV10", "program": "dft", "energy_above_hull_meV_per_atom": 170, "band_gap_eV": 3.25, "band_gap_with_spin_orbit_eV": 3.24, "magnetic_order": "none"}, "notes_on_the_results": {"notes": ["With 2% less and more volume (steps of 0.02 in ln V), and the shape and atoms relaxed, the pressure changes by +0.52 and −0.44 GPa, which is a bulk modulus of 24.1 GPa. Each 1% of volume changes a by 0.23%, b by 0.12% and c by 0.68%, and the angles too.", "The r²SCAN+U+rVV10 gap changes by −57 meV when squeezed and by +62 meV when stretched, so dE/d ln V is 2.96 eV and dE/dP is −123.0 meV per GPa.", "The least direct gap changes by −54 meV when squeezed and by +58 meV when stretched, so its dE/d ln V is 2.79 eV and its dE/dP is −115.9 meV per GPa."]}, "run_times": {"this_property": ["r²SCAN+U+rVV10 relaxation in a fixed cell, 11 runs (34 atoms, 120 k-points): from 18 s (1 step) to 80 s (10 steps) on 16 vCPUs (AMD EPYC), summing to 10 min.", "r²SCAN+U+rVV10 single point with band energies, 3 runs (34 atoms, 120 k-points): from 19 s to 22 s (both of those: bands at 66 k-points) on 16 vCPUs (AMD EPYC), summing to 62 s.", "Together these used 3.0 vCPU-hours."]}}